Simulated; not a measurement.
{"formula": "Pu2N2Se", "space_group": "P-3m1", "property": "Bader charges", "method": {"name": "r²SCAN, with Bader's analysis of the density", "program": "our DFT code", "known_error": "In our tests on over 100 crystals, our DFT code's and VASP's mean charges of an element differed by 0.01 e in the median, and by about 0.3 e at most, in perchlorates, where our DFT code's match a calculation with all the electrons."}, "notes": ["A Bader charge is not an oxidation state: in a salt it's usually smaller, and in an alloy it also counts how the atoms share the space.", "Our own script averages the atoms' charges, and gives any maximum of the density on a bond between two like atoms of a non-metal or metalloid to those atoms.", "The remaining notes are on the crystal's structure and ground state.", "A partly filled 5f shell has several states in r²SCAN, and a calculation can end in one that is up to 0.1 eV per atom above the lowest, with another gap and another ranking of the magnetic orders.", "r²SCAN puts the filled 5f levels of plutonium too high and the empty ones too low, so the real gap may be much wider than r²SCAN's. Spin–orbit coupling, which is left out, splits the 5f bands of plutonium, and may change the band gap markedly.", "r²SCAN can choose the wrong magnetic order, or give one to a crystal that really has none."], "caution": "The crystal's structure or ground state is in some doubt; see the notes after the results.", "structure": {"cell": {"a": 3.862, "c": 6.897}, "sites": [["Pu", "2d", "1/3", "2/3", 0.2976], ["N", "2d", "1/3", "2/3", 0.6234], ["Se", "1a", 0, 0, 0]], "relaxed_in": "r²SCAN", "starting_structure": "a calculated one from the Alexandria database"}, "values": {"mean_charges_e": {"Pu": 2.01, "N": -1.47, "Se": -1.08}, "mean_basin_volumes_Å3": {"Pu": 17.7, "N": 13.2, "Se": 27.1}}, "ground_state": {"method": "r²SCAN", "program": "our DFT code", "energy_above_hull_meV_per_atom": null, "magnetic_order": "ferromagnetic", "kind_of_order_is_decided_in_this_method": false}, "notes_on_the_results": {"notes": ["The remaining notes are on the crystal's structure and ground state.", "The ground state's moments on plutonium are the spins alone, without the orbital moments that spin–orbit coupling brings. The real moments on plutonium, and their order, may be quite different, or they may vanish.", "The magnetic order is undecided, since the states that were compared may fill their orbitals differently.", "An order of the f orbitals strains the crystal by up to 0.5% and shifts atoms by up to 0.03 Å, which is averaged out in the structure that is given.", "The f electrons can settle in several states here, and a plain start needn't reach the lowest. So after a first relaxation and search of the magnetic orders, our DFT code searched for it, on coarse settings and with no symmetry imposed. The r²SCAN structure and order were then found again, starting from that search's orbitals, which may have less symmetry than the structure that is given. A lower state may still exist, as in a larger cell. The crystal isn't compared with competing phases, since their orbitals weren't searched in that way. The ground state wasn't run with spin–orbit coupling, since such a run can't be started from chosen orbitals here."]}, "run_times": {"this_property": ["Our DFT code, r²SCAN single point with Bader charges (5 atoms, 480 k-points, spin-polarised): 8.8 min on 4 vCPUs (Intel Xeon)."]}}